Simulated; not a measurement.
{"formula": "AgCd2AlS4", "space_group": "I-42m", "property": "second-order optical susceptibility", "method": {"name": "r²SCAN perturbation theory to third order, for the electrons at low frequency with the ions held", "program": "The DFT code, with our own scripts for the figures over directions", "known_error": "In our tests on 17 crystals with gaps over 1.5 eV in r²SCAN, a main entry was typically 15% from the one measured with infrared light and at worst 3 times it, in NaNO₂, and small entries were far rougher."}, "notes": ["The response has local fields but no excitons, and keeps r²SCAN's own gap, which is about 1.8 eV on its k-mesh, though a mesh can miss the band edges.", "d is half of χ⁽²⁾, in Voigt's notation with x, y and z along a, b and c. Symmetry, and Kleinman's at low frequency, gives the entries that aren't listed, and all change sign in the inverted crystal.", "A powder's d is Kurtz and Perry's root mean square over orientations, which ignores phase matching. The largest d is a size, without its sign.", "Miller's ratio is the powder's d over the cube of the mean linear susceptibility.", "The remaining notes are on the crystal's structure and ground state.", "r²SCAN puts Cu's and Ag's filled d levels too high, so such a compound's gap is typically 0.6 to 1.1 eV too narrow, and can close."], "caution": "Some of these results are doubtful; see the notes after them.", "structure": {"cell": {"a": 5.821, "c": 10.988}, "sites": [["Ag", "2a", 0, 0, 0], ["Cd", "4d", 0, 0.5, 0.25], ["Al", "2b", 0, 0, 0.5], ["S", "8i", 0.227, 0.227, 0.3843]], "relaxed_in": "r²SCAN", "starting_structure": "a calculated one, made by putting other elements into a structure from the Materials Project or the Crystallography Open Database and relaxing it with the learned potential PET-OMat"}, "values": {"powder_d_pm_per_V": 7.33, "largest_d_with_pump_and_harmonic_polarised_alike_pm_per_V": 10.0, "light_polarised_for_that_d": "at θ = 55° from z and φ = 45° from x", "d_pm_per_V": {"d14": -8.67}, "refractive_indices_for_light_polarised": {"across c": 2.325, "along c": 2.286}, "miller_ratio_pm_per_V": 0.089}, "ground_state": {"method": "r²SCAN", "program": "dft", "energy_above_hull_meV_per_atom": 0, "magnetic_order": "none"}, "notes_on_the_results": {"notes": ["The k-points, the basis and the real-space grids leave an error of up to about 15% of the largest entry of χ⁽²⁾. That is the program's own bound, whose part from the k-points was 2 to 25 times the true error in our tests."]}, "run_times": {"this_property": ["r²SCAN DFPT Raman tensors and χ⁽²⁾ with their ground state (8 atoms, 4×4×4 k-mesh, 6×6×6 k-mesh for the field's response in a reduced basis): 4.0 min on 16 vCPUs (AMD EPYC)."]}}